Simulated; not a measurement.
{"formula": "CaSn4Te5", "space_group": "Immm", "property": "refractive index and optical absorption", "method": {"name": "r²SCAN with spin–orbit coupling, by independent particles, with the shift that would give HSE06's gap without the coupling, and without excitons, local fields or phonons", "program": "dft", "known_error": "In our tests it missed 15 measured gaps of compounds of Tl, Pb or Bi by 0.4 eV on average, mostly too low, and eight refractive indices were 4% too high."}, "notes": ["Each transition is smeared by 0.1 eV, which limits how well an onset is placed.", "The remaining notes are on the crystal's structure and ground state.", "The ground state's two gaps alone don't show whether spin–orbit coupling has inverted the bands.", "With spin–orbit coupling a gap in r²SCAN+rVV10 is usually too narrow, unless the bands are inverted, so it needn't be nearer the real one than the gap without."], "caution": "The crystal's structure or ground state is in some doubt; see the notes after the results.", "structure": {"cell": {"a": 4.485, "b": 6.333, "c": 22.481}, "sites": [["Ca", "2a", 0, 0, 0], ["Sn", "4i", 0, 0, 0.2009], ["Sn", "4i", 0, 0, 0.3999], ["Te", "2d", 0.5, 0, 0.5], ["Te", "4j", 0.5, 0, 0.1003], ["Te", "4j", 0.5, 0, 0.3005]], "relaxed_in": "r²SCAN+rVV10", "starting_structure": "a calculated one from the Alexandria database"}, "values": {"refractive_index_at_long_wavelengths": 5.47, "electronic_permittivity": 29.9, "refractive_index_at_589_nm": 3.46, "refractive_index_at_589_nm_by_polarisation": {"along a": 3.84, "along b": 3.18, "along c": 3.55}, "birefringence_at_long_wavelengths": 0.882, "birefringence_at_589_nm": 0.662, "abbe_number": null, "onset_of_direct_absorption_at_1_per_μm_eV": 0.65, "onset_above_band_gap_eV": 0.25, "onset_of_direct_absorption_at_10_per_μm_eV": 1.06, "direct_absorption_at_589_nm_per_μm": 95, "efficiency_of_an_ideal_solar_cell_0.5_μm_thick_by_direct_absorption_percent": 9.4}, "ground_state": {"method": "r²SCAN+rVV10", "program": "dft", "energy_above_hull_meV_per_atom": 19, "magnetic_order": "none"}, "notes_on_the_results": {"notes": ["Every transition is moved up by 0.18 eV, which without the coupling would make the least direct gap 0.68 eV, as in HSE06. The coupling narrows r²SCAN's least direct gap by 0.25 eV, to 0.26 eV, which the shift makes 0.44 eV. It narrows r²SCAN's band gap by 0.21 eV, and the same change turns the 0.62 eV in HSE06 into 0.41 eV.", "Some polarisation reaches 1 per μm at 0.49 eV, and at 0.72 eV all of them do, a spread of 0.23 eV. By axis, it is first reached at 0.49 eV along a, 0.63 eV along b and 0.72 eV along c. In between, the strongest absorption falls back to 1.0 per μm, at 0.63 eV.", "Up to 7 eV, the mean ε₂, smoothed by 0.1 eV, has a peak of 51 at 1.8 eV.", "Light of 589 nm lies above the direct gap, so the index there is the real part of a complex one, which we haven't tested and which can change fast with the wavelength. The mean index doesn't rise from 656 nm to 486, where it is 5.46 and 3.03, so it has no Abbe number.", "Sunlight (AM1.5G) offers 66.9 mA/cm² above the band gap of 0.41 eV, of which a film 500 nm thick on a mirror, with no reflection at its front, absorbs 63.6. With only the radiative loss of a perfect absorber with that gap, a film's efficiency would be 9.4%.", "Without the coupling, by the same functional and shift, absorption would reach 1 per μm at 0.78 eV, which is 0.16 eV above its band gap of 0.62 eV; the spread between polarisations would be 0.12 eV; at 589 nm the absorption would be 99 per μm and the index 3.44; a film's efficiency would be 18.1%.", "The onsets share the error of HSE06's gap. In our tests on 27 semiconductors to which it gave under 1 eV, HSE06 missed the measured gap by 0.2 eV on average.", "The remaining notes are on the crystal's structure and ground state.", "In r²SCAN+rVV10, a gap as narrow as this crystal's is often half the real one, or less."]}, "run_times": {"this_property": ["r²SCAN single point, 2 runs (10 atoms): 8 s (25 k-points) and 14 s (120 k-points) on 4 vCPUs (AMD EPYC).", "r²SCAN single point with band energies (10 atoms, 80 k-points, bands at 92 k-points): 14 s on 16 vCPUs (AMD EPYC).", "r²SCAN single point with band energies, 3 runs (10 atoms, 80 k-points): from 15 s (bands at 17 k-points) to 24 s (bands at 43 k-points) on 4 vCPUs (AMD EPYC), summing to 62 s.", "HSE06 single point with band energies (10 atoms, 64 k-points, bands at 8 k-points): 37 s on 16 vCPUs (AMD EPYC).", "r²SCAN+SOC single point with band energies (10 atoms, 48 k-points, with a search for the band edges over many further k-points): 29 s on 16 vCPUs (AMD EPYC).", "r²SCAN+SOC ground state and band symmetries (10 atoms, 6×6×6 k-mesh): 2.4 min on 16 vCPUs (AMD EPYC).", "r²SCAN+SOC single point with independent-particle optics (10 atoms, 64 k-points, 1,728-point k-mesh for the optics, 268 bands): 8.2 min on 16 vCPUs (AMD EPYC).", "r²SCAN single point with independent-particle optics (10 atoms, 64 k-points, 1,728-point k-mesh for the optics, 134 bands): 57 s on 16 vCPUs (AMD EPYC).", "r²SCAN single point with independent-particle optics (10 atoms, 120 k-points, 134 bands, k·p interpolation between the k-points): 89 s on 4 vCPUs (AMD EPYC).", "Together these used 3.6 vCPU-hours."]}}